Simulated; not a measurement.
{"film": "amorphous SiOCN with 11% H", "gas": "CO", "method": "Plane-wave PAW DFT in VASP 6.6.1, at Γ, in fixed periodic cells with one neutral molecule or atom of the gas. The learned potential PET-MAD-S 1.6, with D3, proposed the sites and paths, and chose the optimiser's steps. Any structure here was then relaxed on r²SCAN+rVV10's own forces, with a cutoff of 400 eV and VASP's standard PAW datasets for most non-metals. Those settings also gave the vibrations, and leave multiple bonds such as N₂'s about 1% too long. Energies are single points at those structures, with more accurate datasets and a cutoff of 600 eV, in r²SCAN+rVV10, rev-vdW-DF2, PBE0-D3(BJ) and r²SCAN. The last lacks long-range dispersion, and any of them may prefer another site or path than the first's. Spin is assumed to be absent. Energies have no zero-point or thermal term, unless they say so.", "cells": "The film is modelled by 5 periodic cells, with no surface, which were chosen from 12 for a low energy and a wide gap. Each was built from chosen groups, with no dangling bond, by Wooten, Winer and Weaire's bond switching on our own rough springs, at a chosen 2.25 g/cm³, so its chemistry is assumed, and a deposited film has more defects. The learned potential PET-MAD-S 1.6 then relaxed each, with or without a brief anneal, and kept whichever of 40 or more local disturbances lowered it, and r²SCAN+rVV10 relaxed it to zero stress. This case tried 5 of them, with their atoms relaxed again in VASP.", "check_against_measurements": "This case has no verdict of its own. r²SCAN+rVV10's medians, with zero-point energy, were compared with measurements by marks that were set beforehand. Plain, melt-quenched amorphous SiO₂ passes, against silica glass. For He, Ne, H₂, O₂, Ar and N₂ the barriers to diffusion are off by 0.11 eV (14%) on average, and the permeabilities, at 200 to 1,000 °C, by a factor of 5. With Kr too, the permeabilities' activation energies are off by 0.16 eV (19%). Ar's barriers are too high, and O₂'s and N₂'s too low. SiO₂ of ordinary density that was built by bond switching is too open: its permeabilities are about 30 times too high, and their activation energies just miss their mark of 25%. A looser set of four barriers to diffusion, whose real films may differ from these cells, is off by 44%, and misses its mark of 35%. He's in amorphous ZrSiO₄ is within 1%, and water's is too low by under 10% in SiO₂ and by about a quarter in porous SiCOH, but H₂'s in hydrogenated carbon is six times too high. Against membranes that probably have pores or defects, with no mark, the activation energies of He and H₂ in SiC:H are six to eight times too high, and in the most methylated SiCOH, He's is about 20% too high and CO₂'s a third of the measured one. So a deposited film may pass a gas far more easily than these cells do.", "known_errors": "These are of the barrier to permeation in r²SCAN+rVV10, with percentages of the values' mean size. A case's cells scatter by 0.42 eV (37%) on average, as a standard deviation, so a median of five is itself rough. In cells of 22 films, nearly all of light elements, eight k-points or single points in a second code (our DFT code) each moved it by under 0.01 eV (under 1%) on average. Relaxing at the final settings moved it by 0.02 eV (1%), mostly through one cell that fell by a fifth. In the learned potential, eight copies of the cell with one molecule lowered it by 0.04 eV (3%) on average, and by up to 0.12 eV, in the 20 that converged. A harder search from another seed gave the same value, to 0.03 eV, in 24 of 28 cells, a lower one in two, a higher one in one, and no path in one. ", "film_alone": {"atoms_in_a_cell": {"Si": 40, "O": 40, "N": 18, "C": 10, "H": 14}, "density_g_per_cm3": 2.34, "median_gap_at_Γ_eV": {"r²SCAN+rVV10": 4.68, "rev-vdW-DF2": 4.05, "PBE0-D3(BJ)": 6.46, "r²SCAN": 4.78}}, "definitions": "A cell's path is the lowest that was found on which the gas can go on without end, in any one direction, through the periodic film. A window is a narrow place between two voids, and a top is a maximum of the energy along a path. The barrier to permeation is the highest top's energy minus the free gas's, and is negative where the whole path lies below that. The barrier to diffusion is that top's energy minus the cell's lowest site's, for a gas that has come to equilibrium among the sites. The gas has to stay whole, with no new covalent bond, though it may bind to a metal's ion, and H₂O, NH₃, HF and H₂ to any cation. Nothing here includes pinholes, cracks, grain boundaries, pores wider than a cell or transport after a reaction, any of which can carry far more in a real film. The potential searched the windows, dropping any hop in which the gas reacts, and it alone shows that a path joins up. DFT converged those of its tops that could be the highest, and their rivals, and then relaxed to both sides of the highest. A ring is a loop of the film's bonds at that top. The gas is followed in straight lines from the top to the minima on both sides, and may cross the smallest ring well before or after the top, which counts only if that ring is still whole. A larger ring is also named if one was found around the gas at the top. A top's lowest vibration is taken for the one along the path, and is left out. The gas's vibrations are harmonic, with the film held. One whose force constant is negative or under 0.05 eV/Å² is listed as soft, and is raised to that wherever it's used. The film's strain energy is that of its atoms as they stand, with the gas taken away, minus the relaxed film's. Two of the film's atoms count as bonded up to 0.33 Å beyond their covalent radii's sum, but not a metal to a metal, Si or Ge, nor two cations that only share an edge. A bond is listed as broken or made only if their distance also changes by more than 0.5 Å.", "cells_with_a_value": 5, "doubts": ["Some of these results are doubtful; see the notes after them."], "median_barrier_to_permeation_eV": {"r²SCAN+rVV10": 0.66, "rev-vdW-DF2": 0.85, "PBE0-D3(BJ)": 0.68, "r²SCAN": 0.95}, "methods_with_dispersion_agree_on_that": {"on_the_sign": true, "spread_eV": 0.19, "as_a_percent_of_r²SCAN+rVV10's": 29}, "median_barrier_to_diffusion_eV": {"r²SCAN+rVV10": 1.01, "rev-vdW-DF2": 1.19, "PBE0-D3(BJ)": 1.05, "r²SCAN": 1.07}, "r²SCAN+rVV10's_medians_with_the_gas's_zero-point_energy_eV": {"permeation": 0.71, "diffusion": 1.04}, "rough_permeability": {"about": "By transition-state theory at each cell's highest top alone: (kT/h) × (q_top/q_gas) × exp(−E/kT) × L²/(3V) ÷ RT. E is the barrier to permeation with no zero-point energy, L the path's repeat and V the cell's volume. q_top is the partition function of the gas's vibrations there, less the lowest, and q_gas the free ideal gas's in a unit volume, both from the bottoms of their wells. Every method takes r²SCAN+rVV10's vibrations. For a dilute gas, the flux through a film is this times the difference in pressure, divided by the thickness. It leaves out other paths and tops, tunnelling, the film's own motion and any change in the film on heating. It's therefore uncertain by a power of ten at best, and by many where the barrier is high, the film is cold or the cells differ.", "median_log10_of_mol_per_m_s_Pa": {"25 °C": {"r²SCAN+rVV10": -27.3, "rev-vdW-DF2": -30.4, "PBE0-D3(BJ)": -27.5, "r²SCAN": -32.1}, "200 °C": {"r²SCAN+rVV10": -22.8, "rev-vdW-DF2": -24.7, "PBE0-D3(BJ)": -22.9, "r²SCAN": -25.8}, "400 °C": {"r²SCAN+rVV10": -20.4, "rev-vdW-DF2": -21.8, "PBE0-D3(BJ)": -20.6, "r²SCAN": -22.6}}, "r²SCAN+rVV10's_in_each_cell": {"25 °C": [-19.9, -27.3, -32.8, -17.7, -48.7], "200 °C": [-18.2, -22.8, -26.4, -16.8, -36.6], "400 °C": [-17.3, -20.4, -23.1, -16.2, -30.4]}}, "by_cell": {"cell 1": {"search": "The potential tried 71 windows and relaxed 17 hops among 29 sites, in 15,030 force calls. The path repeats after 11.7 Å. DFT was run at 1 of its 6 tops, and at 1 of rival paths.", "highest_top": {"energy_above_the_free_gas_eV": {"r²SCAN+rVV10": 0.21, "rev-vdW-DF2": 0.31, "PBE0-D3(BJ)": 0.23, "r²SCAN": 0.46}, "r²SCAN+rVV10": {"it_is": "a converged saddle", "zero-point_energy_above_the_free_gas's_eV": 0.05, "gas's_wavenumbers_per_cm": [170, 190, 200, 250, 2160], "gas's_bonds_Å": [1.139], "nearest_contacts_Å": "C···H 2.36, C···O 2.53, O···H 2.64, O···O 2.65, C···O 2.90, O···C 2.99", "gas's_Bader_charge": -0.03, "from_its_centre_to_the_untouched_film's_nearest_atom_Å": 2.18, "film's_largest_move_Å": "H 0.24", "film's_strain_energy_eV": 0.1, "film's_bonds_changed": "none", "gas's_atoms_from_its_centre_Å": "O 0.39 -0.13 -0.27; C -0.52 0.17 0.36", "film's_atoms_within_4_Å_of_that_centre": "H -1.74 -0.82 -1.39; O 0.60 -1.03 2.29; O 1.17 2.17 -1.33; H -0.51 -1.93 -1.97; C -1.58 -1.86 -1.71; O -1.39 2.63 -0.89; O -0.74 -2.87 0.98; N 0.61 2.88 1.10; Si 0.13 3.13 -0.53; Si -1.89 -2.91 -0.17; Si -0.09 -2.53 2.43; H 0.73 0.19 -3.52; Si 1.85 -0.41 3.11; H -0.01 3.32 1.78; H -1.64 1.87 2.92; Si 2.14 2.58 1.88; N 2.62 1.07 2.65; O -3.15 -2.21 0.67; Si 2.18 1.97 -2.63"}}, "barrier_to_diffusion_eV": {"r²SCAN+rVV10": 0.53, "rev-vdW-DF2": 0.6, "PBE0-D3(BJ)": 0.54, "r²SCAN": 0.53}, "the_step_across_that_top_in_r²SCAN+rVV10": {"gas's_move_Å": 5.5, "film's_largest_move_Å": 0.1, "smallest_ring_found_that_the_gas_passes_through": "Si₈CN₂O₅", "top_above_the_minima_on_its_two_sides,_at_the_relaxations'_settings_eV": [0.5, 0.53]}}, "cell 2": {"search": "The potential tried 72 windows and relaxed 41 hops among 38 sites, in 26,959 force calls. The path repeats after 16.4 Å. DFT was run at 4 of its 7 tops, and at 3 of rival paths. It found a dip beside the highest, and so searched on beyond that.", "highest_top": {"energy_above_the_free_gas_eV": {"r²SCAN+rVV10": 0.66, "rev-vdW-DF2": 0.85, "PBE0-D3(BJ)": 0.68, "r²SCAN": 0.95}, "r²SCAN+rVV10": {"it_is": "a converged saddle", "zero-point_energy_above_the_free_gas's_eV": 0.05, "gas's_wavenumbers_per_cm": [160, 180, 200, 300, 2170], "gas's_bonds_Å": [1.136], "nearest_contacts_Å": "O···H 2.38, O···H 2.47, O···O 2.50, O···O 2.51, O···H 2.52, C···H 2.54", "gas's_Bader_charge": -0.03, "from_its_centre_to_the_untouched_film's_nearest_atom_Å": 2.23, "film's_largest_move_Å": "O 0.20", "film's_strain_energy_eV": 0.2, "film's_bonds_changed": "none", "gas's_atoms_from_its_centre_Å": "O 0.26 0.21 0.35; C -0.35 -0.27 -0.47", "film's_atoms_within_4_Å_of_that_centre": "O 0.93 1.51 -1.67; H -1.72 1.51 1.05; O -0.61 -1.50 1.97; H -2.62 0.05 0.65; H -1.81 1.69 -1.15; H 1.55 -0.63 2.17; C -2.38 0.75 1.47; H 2.54 0.56 1.38; O 2.21 -2.06 -0.39; Si -1.41 -0.26 2.69; Si 2.21 0.64 -2.18; C 2.60 -0.35 2.00; O 3.20 0.51 -0.85; Si 1.62 -2.47 -1.86; Si -0.13 2.28 -2.66; N -0.03 -3.11 -1.64; C -1.69 2.64 -1.68; O -0.26 0.55 3.52; C 1.64 -0.91 -3.18; Si 3.25 -1.69 0.86; Si -0.47 -3.08 2.21; O -0.59 1.08 -3.64; O -1.26 -1.43 -3.34; H -1.56 3.43 -0.92; H 2.41 3.07 0.18; Si -0.11 -0.44 -3.88"}}, "barrier_to_diffusion_eV": {"r²SCAN+rVV10": 1.01, "rev-vdW-DF2": 1.19, "PBE0-D3(BJ)": 1.05, "r²SCAN": 1.07}, "the_step_across_that_top_in_r²SCAN+rVV10": {"gas's_move_Å": 4.7, "film's_largest_move_Å": 0.2, "smallest_ring_found_that_the_gas_passes_through": "Si₉C₃N₃O₃", "top_above_the_minima_on_its_two_sides,_at_the_relaxations'_settings_eV": [0.05, 0.96]}}, "cell 3": {"search": "The potential tried 71 windows and relaxed 16 hops among 25 sites, in 16,533 force calls. The path repeats after 11.6 Å. DFT was run at 1 of its 5 tops, and at 1 of rival paths.", "highest_top": {"energy_above_the_free_gas_eV": {"r²SCAN+rVV10": 0.97, "rev-vdW-DF2": 1.1, "PBE0-D3(BJ)": 0.94, "r²SCAN": 1.26}, "r²SCAN+rVV10": {"it_is": "a converged saddle", "zero-point_energy_above_the_free_gas's_eV": 0.05, "gas's_wavenumbers_per_cm": [140, 190, 280, 310, 2110], "gas's_bonds_Å": [1.143], "nearest_contacts_Å": "C···H 2.32, O···H 2.53, O···O 2.55, C···H 2.62, C···N 2.64, C···O 2.72", "gas's_Bader_charge": -0.07, "from_its_centre_to_the_untouched_film's_nearest_atom_Å": 1.94, "film's_largest_move_Å": "H 1.38", "film's_strain_energy_eV": 0.47, "film's_bonds_changed": "none", "gas's_atoms_from_its_centre_Å": "O 0.02 -0.46 0.16; C -0.02 0.62 -0.21", "film's_atoms_within_4_Å_of_that_centre": "H 0.58 -0.28 -2.26; N -2.63 0.34 0.05; H 0.46 -0.13 2.63; O 2.34 -1.49 0.30; Si -2.15 1.10 1.48; Si 2.61 -0.11 1.21; O -0.85 1.89 2.04; C 1.08 0.58 -2.70; H 0.36 1.41 -2.68; O -2.11 -1.74 -1.49; N 2.94 1.12 -0.01; C 1.50 0.18 2.82; H -2.99 0.97 -0.66; Si -3.04 -1.28 -0.26; Si 2.52 1.24 -1.76; O 1.31 -2.35 -2.19; O -2.39 -0.02 2.65; Si 2.40 -2.59 -0.94; N -2.74 -2.22 1.14; H 1.91 -0.66 3.41; O 2.10 2.81 -1.92"}}, "barrier_to_diffusion_eV": {"r²SCAN+rVV10": 1.35, "rev-vdW-DF2": 1.49, "PBE0-D3(BJ)": 1.34, "r²SCAN": 1.41}, "the_step_across_that_top_in_r²SCAN+rVV10": {"gas's_move_Å": 4.9, "film's_largest_move_Å": 0.5, "smallest_ring_found_that_the_gas_passes_through": "Si₈C₂NO₅", "top_above_the_minima_on_its_two_sides,_at_the_relaxations'_settings_eV": [1.07, 0.33]}}, "cell 4": {"search": "The potential tried 73 windows and relaxed 57 hops among 46 sites, in 30,199 force calls. The path repeats after 11.8 Å. DFT was run at 1 of its 5 tops, and at 4 of rival paths.", "highest_top": {"energy_above_the_free_gas_eV": {"r²SCAN+rVV10": 0.1, "rev-vdW-DF2": 0.24, "PBE0-D3(BJ)": 0.1, "r²SCAN": 0.33}, "r²SCAN+rVV10": {"it_is": "a converged saddle", "zero-point_energy_above_the_free_gas's_eV": 0.04, "gas's_wavenumbers_per_cm": [130, 170, 200, 220, 2150], "gas's_bonds_Å": [1.139], "nearest_contacts_Å": "C···H 2.34, C···O 2.65, O···O 2.76, C···O 2.88, C···C 3.01, C···O 3.09", "gas's_Bader_charge": -0.02, "from_its_centre_to_the_untouched_film's_nearest_atom_Å": 2.24, "film's_largest_move_Å": "H 0.19", "film's_strain_energy_eV": 0.06, "film's_bonds_changed": "none", "gas's_atoms_from_its_centre_Å": "O 0.11 0.00 -0.48; C -0.15 0.00 0.63", "film's_atoms_within_4_Å_of_that_centre": "H 2.09 0.58 1.01; O -1.54 -2.20 0.14; O -0.55 2.34 -1.77; O -1.72 2.40 0.84; O 0.75 2.96 0.48; C 2.75 -0.19 1.42; Si -0.71 3.04 -0.27; N 1.39 -2.90 0.61; Si -0.35 -3.27 0.40; Si 2.82 -1.81 0.56; H 2.48 -0.35 2.47; Si -3.10 -1.75 0.38; O -2.99 -1.22 1.93; O -3.68 -0.69 -0.70; O 3.34 -1.56 -0.99; H 2.10 -0.14 -3.28"}}, "barrier_to_diffusion_eV": {"r²SCAN+rVV10": 0.46, "rev-vdW-DF2": 0.58, "PBE0-D3(BJ)": 0.48, "r²SCAN": 0.47}, "the_step_across_that_top_in_r²SCAN+rVV10": {"gas's_move_Å": 7.0, "film's_largest_move_Å": 0.2, "smallest_ring_found_that_the_gas_passes_through": "Si₁₁CN₃O₇", "top_above_the_minima_on_its_two_sides,_at_the_relaxations'_settings_eV": [0.39, 0.45]}}, "cell 5": {"search": "The potential tried 71 windows and relaxed 14 hops among 47 sites, in 16,092 force calls. The path repeats after 11.4 Å. DFT was run at 1 of its 2 tops, and at 1 of rival paths.", "highest_top": {"energy_above_the_free_gas_eV": {"r²SCAN+rVV10": 1.89, "rev-vdW-DF2": 2.03, "PBE0-D3(BJ)": 1.93, "r²SCAN": 2.18}, "r²SCAN+rVV10": {"it_is": "a converged saddle", "zero-point_energy_above_the_free_gas's_eV": 0.06, "gas's_wavenumbers_per_cm": [180, 240, 340, 350, 2130], "gas's_bonds_Å": [1.14], "nearest_contacts_Å": "C···O 2.35, O···O 2.45, O···O 2.47, C···O 2.51, O···O 2.78, C···Si 2.88", "gas's_Bader_charge": -0.04, "from_its_centre_to_the_untouched_film's_nearest_atom_Å": 1.76, "film's_largest_move_Å": "H 1.40", "film's_strain_energy_eV": 0.89, "film's_bonds_changed": "none", "gas's_atoms_from_its_centre_Å": "O -0.01 0.12 0.47; C 0.01 -0.16 -0.63", "film's_atoms_within_4_Å_of_that_centre": "O 1.17 -2.08 0.06; O 0.87 2.28 -0.32; O -1.85 1.53 -0.75; O -1.40 -1.82 1.02; O 2.76 0.29 0.39; Si -0.65 2.64 -0.83; Si -0.15 -2.78 0.72; Si 2.39 1.80 -0.17; Si -2.80 -1.16 1.48; Si -3.28 1.45 0.07; N -3.57 -0.21 0.27; Si 2.54 -2.67 -0.59; O -1.16 3.61 0.37; O -2.57 -0.23 2.81; O -0.59 -3.76 -0.50; O -0.29 2.63 2.79; O 2.95 1.88 -1.70"}}, "barrier_to_diffusion_eV": {"r²SCAN+rVV10": 2.26, "rev-vdW-DF2": 2.4, "PBE0-D3(BJ)": 2.33, "r²SCAN": 2.33}, "the_step_across_that_top_in_r²SCAN+rVV10": {"gas's_move_Å": 8.5, "film's_largest_move_Å": 0.1, "smallest_ring_found_that_the_gas_passes_through": "Si₇N₂O₅", "top_above_the_minima_on_its_two_sides,_at_the_relaxations'_settings_eV": [2.22, 2.22]}}}, "notes_on_the_results": {"doubts": ["The gas broke up or bonded to the film in 62 of the learned potential's 846 relaxations to a site. Those runs are left out. Many starts force it into tight places, so that share isn't a likelihood. Such a reaction could hold it more tightly, or carry it through in another form. A path also has to go round any hop in which it reacts, which can make the barrier far higher.", "In r²SCAN+rVV10 the gas stops in a dip beside cell 2's highest top, and the top beyond that dip wasn't found, so the value is only a lower bound for that path."]}, "run_times": ["r²SCAN+rVV10 relaxation and vibrations of the free gas, in VASP (2 atoms): 667 s on 16 vCPUs (AMD EPYC).", "single points in r²SCAN+rVV10, then rev-vdW-DF2, then r²SCAN, then PBE0-D3(BJ), in VASP, 16 runs (2 to 124 atoms): 187 to 2,010 s each on 16 vCPUs (AMD EPYC, Intel Xeon).", "r²SCAN+rVV10 relaxation of the film alone, in VASP, 7 runs (122 atoms): 182 to 771 s each on 16 vCPUs (AMD EPYC, Intel Xeon).", "the search for sites and paths with the learned potential PET-MAD-S 1.6, 5 runs (124 atoms): 3,085 to 6,723 s each on 16 vCPUs (AMD EPYC).", "r²SCAN+rVV10 relaxation of the gas at a site, in VASP, 18 runs (124 atoms): 228 to 762 s each on 16 vCPUs (AMD EPYC).", "r²SCAN+rVV10 search for the saddle at a top, in VASP, 19 runs (124 atoms): 316 to 1,533 s each on 16 vCPUs (AMD EPYC, Intel Xeon).", "r²SCAN+rVV10 relaxations from both sides of the highest top, in VASP, 5 runs (124 atoms): 1,376 to 2,811 s each on 16 vCPUs (AMD EPYC, Intel Xeon).", "single points in r²SCAN+rVV10, in VASP, 10 runs (122 atoms): 221 to 413 s each on 16 vCPUs (AMD EPYC, Intel Xeon).", "r²SCAN+rVV10 vibrations of the gas in the held film, in VASP, 10 runs (124 atoms): 718 to 1,058 s each on 16 vCPUs (AMD EPYC, Intel Xeon)."]}